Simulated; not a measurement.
{"material": "amorphous SiO₂/largely crystalline HfO₂ with an oxide layer of 75% Bi and 25% La", "family": "dipole layers between amorphous silica and largely crystalline hafnia", "design": {"dopant": "La", "codopant": "Bi", "share": 75}, "added_cations_1e14_per_cm2": {"Bi": 5.44, "La": 1.81}, "method": "Learned potentials made this structure. NEP89 quenched the two films, and PET-MAD relaxed them, and then, with every mass set to 25 u, melted the middle of the stack at 5000 K, held it at 3200 K for 4.5 ps, cooled it to 1400 K in 9 ps and then to 100 K, and relaxed it. r²SCAN at 500 eV (PAW, Γ point, dipole correction) then relaxed it for up to 12 steps, towards 0.12 eV/Å. Atoms tagged 0 stayed where the potentials put them, and those tagged 2 moved as one body. The undoped stacks' and crystalline oxides' values were calculated beforehand in the DFT code, with the same PAW files. A threshold shift is the vacuum step of a blank, which is the same stack with a layer of HfO₂, less this stack's.", "check_against_measurements": "This method missed its check: for six elements, differences between mean shifts were 0.32 V off, where 0.25 was allowed and predicting no change gives 0.44. That supports a large change's direction, and not its size. The other quantities are unchecked. No measured shift was compared for Bi.", "limits": "There is no silicon channel, gate metal or fixed charge, and the layer was put at the interface by hand. The potentials have no explicit long-range electrostatics. PET-MAD's energies favour large dipoles more than r²SCAN's do, so it probably exaggerates differences between layers. The slab's free faces can set its gap. The melt's height is fixed by an assumed volume for each oxide, which the added thickness mostly repeats.", "note": "This is one small glass. Its step scatters from glass to glass by 0.6 to 1.2 V, depending on the layer, so only the mean of many is a prediction. A state's shares are as the DFT code divides it among the atoms, and another division would give other shares.", "zero_of_the_shifts": "The blank only adds HfO₂ to HfO₂, which should shift nothing, yet its vacuum step lies 0.26 ± 0.05 V from that of the stack with no layer, for an unknown cause. So the zero of these shifts is unsure by about that much, and those from the blank were mostly more negative than the measured ones.", "threshold_shift_of_all_cells_V": {"mean": -0.705, "standard_error": 0.06, "cells": 126, "mean_from_the_stack_with_no_layer": -0.448}, "left_out_of_the_mean_because": "the gap was under 0.2 eV", "r2SCAN": {"vacuum_step_hafnia_less_silica_eV": -2.698, "slab_gap_eV": 0.043, "highest_filled_state_shares": {"Si": 0.04, "O": 0.95, "Hf": 0.0, "Bi": 0.0, "La": 0.0}, "lowest_empty_state_shares": {"Si": 0.02, "O": 0.45, "Hf": 0.03, "Bi": 0.49, "La": 0.01}, "threshold_shift_V": 1.847, "largest_force_left_eV_per_angstrom": 0.159, "dopants": {"Bi": {"effective_coordination_number": 3.47, "oxygen_bond_angstrom": 2.175, "share_of_its_oxygens_on_Si": 0.6, "share_of_its_oxygens_on_Hf": 0.35}, "La": {"effective_coordination_number": 5.49, "oxygen_bond_angstrom": 2.44, "share_of_its_oxygens_on_Si": 0.46, "share_of_its_oxygens_on_Hf": 0.69}}, "Si_O_Si_bridges": 41, "oxygens_on_one_Si": 14, "O_O_bonds": 0}, "structure_from_the_learned_potentials": {"cell_angstrom": [10.5, 10.5, 30.0], "elements": "Si O Si O O O O O O Si O O O O Si Si O Si O Si O O O O Si O Si Si O O Si O O Si Si Si O O O Si O Si O O O Si Si Si Si O O O O O O O O O O O Si Si O O Si O O Si O O O O O O O Hf Hf O O Hf O O O Hf O O Hf O Hf O O Hf O Hf O O Hf Hf O O Hf O O Hf O O O O Hf Hf Hf O O O O O Hf O Hf O O O O O O O O Hf Hf O O O Hf Hf Hf O O O O O O Hf Hf O Bi Bi O Bi O O O Bi O O La Bi O O O La O Bi O O", "tags": "00010100001101010001111001111001111101100101001000011001000111011110001111212111112121212121211111221211212122221112212222211211122122121222122211111111111111111111", "positions_angstrom": [[9.522, 5.212, 6.61], [1.116, 10.161, 7.821], [8.882, 2.516, 6.603], [10.454, 1.094, 15.482], [2.77, 6.05, 5.778], [8.53, 2.543, 12.86], [8.828, 3.955, 5.826], [6.67, 3.954, 9.176], [2.35, 8.626, 5.896], [1.227, 9.735, 6.231], [7.758, 9.272, 12.572], [9.178, 5.353, 13.177], [7.623, 1.512, 6.336], [4.513, 8.234, 10.344], [9.323, 7.994, 6.55], [3.398, 4.391, 9.321], [2.025, 3.406, 5.515], [4.542, 7.228, 9.061], [2.175, 1.933, 7.566], [3.569, 10.165, 14.165], [0.222, 1.118, 9.48], [0.337, 3.019, 11.689], [1.837, 4.734, 13.042], [5.944, 7.46, 8.242], [6.15, 8.318, 6.862], [2.026, 0.18, 14.152], [9.408, 6.288, 11.84], [9.368, 9.238, 12.121], [3.16, 0.784, 9.473], [8.635, 5.38, 7.978], [1.447, 2.0, 6.109], [8.564, 1.449, 10.657], [5.334, 1.157, 10.978], [6.851, 8.253, 13.516], [7.757, 5.367, 14.046], [1.175, 4.435, 11.59], [1.71, 0.561, 5.388], [4.295, 3.128, 9.668], [3.983, 9.694, 12.627], [3.375, 7.465, 6.346], [9.518, 6.581, 5.768], [9.264, 2.734, 11.42], [7.717, 8.217, 6.442], [4.305, 5.734, 9.662], [3.365, 7.484, 7.971], [2.111, 4.739, 6.491], [0.475, 10.381, 14.598], [8.258, 4.146, 8.953], [6.875, 0.624, 7.502], [3.033, 4.495, 7.787], [9.944, 7.774, 8.056], [8.018, 6.53, 11.069], [0.24, 5.696, 11.161], [5.924, 9.937, 6.955], [8.842, 2.826, 8.201], [9.436, 9.598, 10.562], [4.935, 7.755, 5.891], [0.576, 4.932, 6.99], [10.242, 9.147, 5.862], [10.135, 10.206, 13.175], [9.207, 0.37, 9.557], [4.676, 1.561, 9.562], [5.98, 1.523, 8.495], [7.558, 7.007, 14.228], [4.229, 8.236, 11.943], [8.802, 4.03, 10.526], [6.47, 9.245, 14.73], [1.67, 0.915, 8.718], [10.326, 1.927, 6.231], [8.086, 10.448, 8.348], [2.177, 4.312, 10.347], [3.443, 8.83, 15.096], [8.408, 6.34, 20.951], [1.404, 8.782, 20.339], [1.389, 4.635, 24.608], [10.143, 2.426, 20.42], [8.394, 6.08, 23.077], [1.312, 6.298, 20.894], [0.309, 9.016, 15.533], [10.172, 7.713, 20.438], [9.935, 1.101, 18.924], [8.097, 10.048, 16.944], [6.637, 2.244, 22.602], [8.4, 5.013, 19.411], [1.382, 2.191, 24.545], [1.609, 3.538, 20.202], [3.138, 3.487, 24.184], [8.474, 8.876, 20.68], [6.639, 3.494, 24.188], [9.992, 3.856, 18.909], [4.892, 9.885, 24.604], [3.128, 2.251, 20.533], [10.136, 7.487, 22.587], [3.107, 7.562, 20.414], [6.607, 1.095, 18.881], [1.353, 1.111, 20.903], [8.301, 10.329, 19.227], [4.935, 10.262, 19.24], [6.642, 10.214, 22.791], [8.395, 9.892, 24.602], [6.64, 2.454, 20.445], [3.142, 4.958, 22.792], [6.612, 4.644, 13.16], [6.637, 7.729, 20.505], [10.139, 10.213, 22.78], [6.753, 6.393, 18.946], [3.137, 2.237, 22.596], [4.739, 4.824, 17.213], [4.892, 0.828, 23.082], [10.142, 8.74, 24.17], [1.39, 0.825, 23.069], [10.131, 2.241, 22.59], [3.144, 6.029, 19.054], [4.707, 3.536, 20.317], [9.876, 8.949, 18.536], [8.39, 2.199, 24.554], [4.892, 6.076, 23.081], [8.403, 3.59, 20.851], [3.144, 8.739, 24.174], [6.652, 7.492, 22.595], [3.146, 7.485, 22.592], [3.144, 10.21, 22.784], [4.886, 4.637, 24.612], [4.955, 10.08, 17.139], [3.326, 1.092, 18.907], [1.392, 7.444, 24.54], [4.959, 1.057, 20.947], [1.226, 5.088, 18.978], [6.438, 0.228, 16.032], [8.402, 7.448, 24.552], [6.641, 4.964, 22.798], [1.716, 4.502, 17.167], [8.39, 0.832, 23.076], [1.391, 6.071, 23.073], [5.113, 5.115, 19.113], [4.885, 2.194, 24.558], [8.313, 1.088, 20.899], [4.897, 7.444, 24.55], [8.391, 4.642, 24.609], [10.141, 4.958, 22.788], [4.968, 6.322, 20.899], [6.647, 8.742, 24.18], [10.138, 3.488, 24.18], [1.393, 9.885, 24.595], [9.154, 2.827, 15.003], [9.172, 8.247, 16.688], [7.316, 1.751, 15.11], [6.346, 5.181, 11.019], [8.017, 4.714, 15.471], [5.625, 7.703, 12.638], [4.772, 8.82, 20.67], [4.344, 7.921, 16.755], [9.916, 7.753, 12.389], [3.246, 6.185, 15.293], [6.506, 1.138, 12.753], [1.822, 6.727, 13.845], [10.065, 6.374, 18.861], [3.329, 8.698, 18.525], [3.058, 7.203, 12.253], [1.378, 10.346, 18.604], [6.629, 9.072, 18.995], [3.323, 4.173, 15.915], [4.734, 0.741, 14.554], [6.795, 3.863, 18.953]]}, "structure_after_r2SCAN": {"cell_angstrom": [10.5, 10.5, 30.0], "elements": "Si O Si O O O O O O Si O O O O Si Si O Si O Si O O O O Si O Si Si O O Si O O Si Si Si O O O Si O Si O O O Si Si Si Si O O O O O O O O O O O Si Si O O Si O O Si O O O O O O O Hf Hf O O Hf O O O Hf O O Hf O Hf O O Hf O Hf O O Hf Hf O O Hf O O Hf O O O O Hf Hf Hf O O O O O Hf O Hf O O O O O O O O Hf Hf O O O Hf Hf Hf O O O O O O Hf Hf O Bi Bi O Bi O O O Bi O O La Bi O O O La O Bi O O", "tags": "00010100001101010001111001111001111101100101001000011001000111011110001111212111112121212121211111221211212122221112212222211211122122121222122211111111111111111111", "positions_angstrom": [[9.522, 5.212, 6.61], [1.116, 10.161, 7.821], [8.882, 2.516, 6.603], [10.306, 0.904, 15.276], [2.77, 6.05, 5.778], [8.53, 2.385, 12.907], [8.828, 3.955, 5.826], [6.67, 3.954, 9.176], [2.35, 8.626, 5.896], [1.227, 9.735, 6.231], [7.667, 9.073, 12.218], [9.067, 5.254, 13.178], [7.623, 1.512, 6.336], [4.454, 8.307, 10.255], [9.323, 7.994, 6.55], [3.376, 4.399, 9.312], [2.025, 3.406, 5.515], [4.542, 7.228, 9.061], [2.175, 1.933, 7.566], [3.462, 9.94, 14.064], [0.217, 1.129, 9.462], [0.302, 2.891, 11.652], [1.745, 4.691, 12.913], [5.944, 7.46, 8.242], [6.15, 8.318, 6.862], [1.921, -0.026, 14.076], [9.225, 6.081, 11.759], [9.298, 9.057, 11.912], [3.164, 0.81, 9.484], [8.635, 5.38, 7.978], [1.447, 2.0, 6.109], [8.568, 1.283, 10.686], [5.327, 1.258, 11.005], [6.725, 8.171, 13.236], [7.661, 5.277, 14.07], [1.073, 4.328, 11.486], [1.71, 0.561, 5.388], [4.301, 3.158, 9.666], [3.924, 9.652, 12.502], [3.375, 7.465, 6.346], [9.518, 6.581, 5.768], [9.221, 2.585, 11.442], [7.717, 8.217, 6.442], [4.311, 5.733, 9.698], [3.365, 7.484, 7.971], [2.111, 4.739, 6.491], [0.357, 10.174, 14.437], [8.258, 4.146, 8.953], [6.875, 0.624, 7.502], [3.033, 4.495, 7.787], [9.944, 7.774, 8.056], [7.784, 6.276, 11.068], [0.072, 5.531, 11.068], [5.924, 9.937, 6.955], [8.842, 2.826, 8.201], [9.548, 9.479, 10.407], [4.935, 7.755, 5.891], [0.576, 4.932, 6.99], [10.242, 9.147, 5.862], [10.022, 9.976, 13.041], [9.244, 0.301, 9.506], [4.679, 1.579, 9.564], [5.98, 1.523, 8.495], [7.387, 6.959, 14.085], [4.105, 8.186, 11.82], [8.713, 3.876, 10.564], [6.341, 9.336, 14.259], [1.67, 0.915, 8.718], [10.326, 1.927, 6.231], [8.086, 10.448, 8.348], [2.116, 4.265, 10.278], [3.294, 8.408, 14.681], [8.026, 5.399, 20.292], [1.089, 7.84, 19.688], [1.017, 3.699, 23.965], [9.8, 1.548, 19.757], [8.022, 5.144, 22.435], [0.939, 5.358, 20.262], [0.26, 8.83, 15.405], [9.827, 6.796, 19.824], [9.589, 0.197, 18.34], [7.81, 9.253, 16.483], [6.265, 1.308, 21.959], [8.015, 4.15, 18.687], [1.01, 1.256, 23.903], [1.226, 2.611, 19.46], [2.766, 2.551, 23.542], [8.111, 7.935, 20.13], [6.267, 2.558, 23.546], [9.595, 2.952, 18.166], [4.52, 8.95, 23.962], [2.749, 1.357, 19.898], [9.764, 6.551, 21.944], [2.759, 6.619, 19.781], [6.283, 0.273, 18.161], [0.992, 0.223, 20.287], [7.984, 9.383, 18.674], [4.542, 9.333, 18.69], [6.27, 9.278, 22.149], [8.023, 8.956, 23.96], [6.288, 1.58, 19.8], [2.77, 4.022, 22.15], [6.527, 4.451, 13.311], [6.265, 6.796, 19.891], [9.766, 9.277, 22.138], [6.321, 5.507, 18.3], [2.765, 1.301, 21.954], [4.272, 3.742, 16.596], [4.52, -0.107, 22.44], [9.77, 7.805, 23.528], [1.018, -0.11, 22.427], [9.758, 1.305, 21.948], [2.758, 5.088, 18.42], [4.346, 2.616, 19.669], [9.529, 8.052, 18.052], [8.018, 1.263, 23.911], [4.52, 5.141, 22.438], [8.052, 2.698, 20.144], [2.771, 7.804, 23.532], [6.28, 6.556, 21.953], [2.773, 6.55, 21.949], [2.772, 9.274, 22.141], [4.514, 3.702, 23.97], [4.711, 9.311, 16.642], [2.953, 0.173, 18.315], [1.019, 6.508, 23.898], [4.621, 0.157, 20.313], [0.838, 4.212, 18.284], [6.214, -0.048, 16.005], [8.029, 6.512, 23.91], [6.269, 4.029, 22.156], [1.2, 3.767, 16.401], [8.018, -0.103, 22.433], [1.019, 5.136, 22.431], [4.717, 4.186, 18.436], [4.513, 1.259, 23.916], [7.902, 0.183, 20.277], [4.525, 6.509, 23.908], [8.019, 3.706, 23.967], [9.768, 4.023, 22.146], [4.587, 5.376, 20.27], [6.275, 7.806, 23.538], [9.765, 2.552, 23.538], [1.021, 8.95, 23.953], [9.018, 2.6, 15.112], [9.024, 7.54, 16.047], [7.208, 1.49, 15.158], [6.176, 4.841, 11.06], [8.014, 4.882, 15.575], [5.459, 7.522, 12.487], [4.398, 7.885, 20.115], [4.293, 7.213, 16.159], [9.762, 7.56, 12.246], [2.896, 5.802, 15.096], [6.486, 0.962, 12.784], [1.655, 6.729, 13.632], [9.715, 5.488, 18.235], [3.107, 7.779, 17.908], [2.89, 7.176, 12.033], [1.036, 9.433, 17.935], [6.268, 8.222, 18.471], [2.84, 3.633, 15.13], [4.511, 0.549, 14.627], [6.422, 2.964, 18.283]]}, "run_times": ["melt and quench of 2 cells with the learned potential PET-MAD, 64 runs (164 atoms): 2,636 to 8,797 s each on 4 vCPUs (AMD EPYC, Intel Xeon).", "r²SCAN relaxation, 127 runs (164 atoms): 116 to 1,249 s each on 16 vCPUs (AMD EPYC, Intel Xeon).", "HSE06 single point, 4 runs (164 atoms): 659 to 1,110 s each on 16 vCPUs (Intel Xeon)."]}